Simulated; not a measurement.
{"formula": "AlW3O8", "space_group": "P-1", "property": "relaxed structure and formation energy", "method": {"name": "r²SCAN+U (U = 3 eV on W)", "program": "dft", "known_error": "On oxides and halides with a U in our tests, it missed measured formation enthalpies by 0.03 eV per atom and volumes by 1% on average. Its competing phases and elements may have used one too. Put on one zero, their energies agreed within 0.13 meV per atom in nine of ten, but about one magnetic run in fifty ended in another state."}, "notes": ["DFT took every step of the relaxation. No distortion of lower symmetry was looked for, except any that an order of spins or orbitals brings, so the crystal may be unstable against one.", "The values with spin–orbit coupling rest on a further run, with no atom moved and the spins started along c. All the others leave it out.", "The hull is built from a list of measured and predicted phases of these elements, in the same method. Most of those were relaxed by a learned potential and then loosely by DFT, which in a few left the potential's cell as it was.", "The energies of the metals with a U, and of O₂, F₂ and Cl₂, each have a shift that is fitted to measured formation enthalpies.", "A label such as W1 counts that element's sites, in the structure's order.", "The formation energy is relative to fcc Al, W's fitted energy and O₂'s fitted energy.", "Its gap is called direct or indirect in the zone of the magnetic cell, which is twice as large as the crystal's primitive cell and folds its bands.", "The formation energy isn't corrected for spin–orbit coupling.", "The gap in r²SCAN+U may be too narrow, but a U on Mo or W can also open a gap in a crystal that is really a metal.", "The magnetic orders were compared without spin–orbit coupling, which is strong on W, and can change which is lowest.", "r²SCAN+U can choose the wrong magnetic order, or give one to a crystal that really has none."], "caution": "Some of these results are doubtful; see the notes after them.", "values": {"formation_energy_eV_per_atom": -2.276, "energy_above_hull_meV_per_atom": 55, "band_gap_eV": 1.2, "gap_is_direct": false, "least_direct_gap_eV": 1.23, "density_g_per_cm3": 9.15, "volume_Å3_per_atom": 10.68, "magnetic_order": "antiferromagnetic", "kind_of_order_is_decided_in_this_method": true, "net_moment_μB_per_formula_unit": 0.0, "band_gap_with_spin_orbit_eV": 1.18, "dimensions_of_bonding": 3, "is_polar": false, "nearest_neighbours_Å": {"Al–O": 1.86, "W–O": 1.88}, "neighbours": {"Al": "6 O at 1.86 to 1.98 Å [AlO₆ octahedron, angles 82 to 100°]", "W1 and W2": "6 O at 1.95 to 2.14 Å and 1 W at 2.63 to 2.71 Å [WO₆ octahedron, angles 77 to 100°]", "W3": "6 O at 1.88 to 2.05 Å [WO₆ octahedron, angles 80 to 99°]", "O1, O2, O7 and O8": "1 Al at 1.89 to 1.98 Å and 2 W at 1.95 to 2.05 Å", "O3": "3 W (1 at 1.97, 1 at 2.02 and 1 at 2.07 Å)", "O4 and O6": "1 Al at 1.86 to 1.87 Å and 2 W at 1.98 to 2.11 Å", "O5": "3 W (1 at 1.88, 1 at 2.12 and 1 at 2.14 Å)"}, "shortest_distances_of_other_pairs_Å": {"Al–W": 2.98}, "lowest_mixture_of_other_formulas": [{"formula": "WO2", "space_group": "P4_2/mnm", "share_of_atoms": 0.5, "formation_energy_eV_per_atom": -1.988, "structure_is_from": "the Materials Project"}, {"formula": "AlWO4", "space_group": "C2/m", "share_of_atoms": 0.5, "formation_energy_eV_per_atom": -2.673, "structure_is_from": "the Materials Project"}], "energy_above_that_mixture_meV_per_atom": 55}, "structure": {"cell": {"a": 5.045, "b": 5.528, "c": 9.22, "alpha": 91.32, "beta": 88.79, "gamma": 94.09}, "sites": [["Al", "2i", 0.2584, 0.1575, 0.2521], ["W", "2i", 0.2199, 0.6427, 0.0018], ["W", "2i", 0.2342, 0.6356, 0.4982], ["W", "2i", 0.2681, 0.1343, 0.7516], ["O", "2i", 0.0703, 0.8752, 0.6392], ["O", "2i", 0.0863, 0.8877, 0.135], ["O", "2i", 0.0987, 0.3632, 0.6293], ["O", "2i", 0.1072, 0.3688, 0.1297], ["O", "2i", 0.4091, 0.3628, 0.8894], ["O", "2i", 0.4122, 0.3816, 0.3859], ["O", "2i", 0.4022, 0.8929, 0.3612], ["O", "2i", 0.42, 0.8616, 0.8545]], "relaxed_in": "r²SCAN+U (U = 3 eV on W)", "before_relaxation": {"source": "a calculated one from the Alexandria database", "space_group": "P-1", "cell": {"a": 5.252, "b": 5.609, "c": 9.306, "alpha": 90.11, "beta": 90.36, "gamma": 90.88}, "sites": [["Al", "2i", 0.2489, 0.1645, 0.2485], ["W", "2i", 0.2436, 0.6621, 0.005], ["W", "2i", 0.2559, 0.655, 0.4981], ["W", "2i", 0.2588, 0.1373, 0.749], ["O", "2i", 0.0719, 0.8799, 0.6414], ["O", "2i", 0.0877, 0.8963, 0.1423], ["O", "2i", 0.0953, 0.3767, 0.6159], ["O", "2i", 0.0972, 0.3791, 0.1172], ["O", "2i", 0.396, 0.3709, 0.8836], ["O", "2i", 0.401, 0.3847, 0.3794], ["O", "2i", 0.4182, 0.903, 0.3615], ["O", "2i", 0.4335, 0.8714, 0.8578]]}}, "notes_on_the_results": {"notes": ["One compound that might be among its lowest competing phases, W₈O₂₁ (from the Materials Project, space group Pbam, with 116 atoms in its primitive cell), went uncalculated, so the energy above the hull may be too low.", "Another structure of this formula, one from the Materials Project in space group P-1 too, with much the same sites, lies 22 meV per atom above the crystal.", "Occupations of the d shells' natural orbitals, out of 1 for each spin, with U = 3 eV on W: W1, majority 0.96, 0.81, 0.34, 0.30, 0.25 and minority 0.35, 0.31, 0.28, 0.22, 0.15; W2, majority 0.95, 0.85, 0.35, 0.31, 0.25 and minority 0.32, 0.29, 0.28, 0.19, 0.14; W3, majority 0.96, 0.39, 0.36, 0.31, 0.29 and minority 0.36, 0.35, 0.27, 0.23, 0.18.", "The electrons with a U may settle in several states, and this is the lowest that a search found in this cell.", "A U works against bonds between atoms of Mo or W, and favours moments in their place: in our tests with r²SCAN, it removed the pairs of MoO₂'s measured structure, and took the real La₂Mo₂O₇ from 9 to 67 meV per atom above the hull. This crystal has such bonds, so its energy above the hull is probably too high. Here such atoms have moments and lie near enough to bond, so those moments, the structure and any gap may be false."]}, "run_times": {"relaxation_and_ground_state": ["The learned potential PET-MAD, first guess at the structure, which DFT may not use (24 atoms): 13 s on 4 vCPUs (Intel Xeon).", "r²SCAN+U single point, 13 runs (spin-polarised): from 19 s (48 atoms, 12 k-points, light settings) to 3.4 min (24 atoms, 192 k-points) on 4 vCPUs, summing to 17 min.", "r²SCAN+U single point, 110 runs: from 9 s (24 atoms, 72 k-points, light settings) to 2.8 min (48 atoms, 80 k-points, spin-polarised) on 16 vCPUs, summing to 65 min.", "r²SCAN+U search for the lowest filling of the orbitals, 4 runs (spin-polarised, light settings): from 48 s (48 atoms, 6 k-points) to 6.5 min (24 atoms, 12 k-points) on 4 vCPUs, summing to 17 min.", "r²SCAN+U single point (24 atoms, 40 k-points, spin-polarised): 46 s on 16 vCPUs (AMD EPYC).", "r²SCAN+U relaxation, 6 runs (spin-polarised): from 6 s (24 atoms, 72 k-points, 8 steps) to 12 s (48 atoms, 40 k-points, 16 steps) on one H100 GPU, summing to 52 s.", "r²SCAN+U relaxation, 2 runs (24 atoms, 36 k-points, spin-polarised): 34 s (7 steps) and 2.0 min (9 steps) on 4 vCPUs.", "r²SCAN+U relaxation, 12 runs: from 14 s (24 atoms, 160 k-points, 2 steps) to 3.1 min (48 atoms, 24 k-points, spin-polarised, 12 steps) on 16 vCPUs, summing to 16 min.", "r²SCAN+U relaxation (48 atoms, 36 k-points, spin-polarised, 10 steps): 6.1 min on 16 vCPUs (AMD EPYC).", "r²SCAN+U single point with band energies (48 atoms, 80 k-points, bands at 104 k-points, spin-polarised): 2.9 min on 16 vCPUs (Intel Xeon).", "r²SCAN+U single point with band energies, 2 runs (48 atoms, 80 k-points, spin-polarised): 5 s (bands at 15 k-points) and 6 s (bands at 60 k-points) on one H100 GPU.", "r²SCAN+U+SOC single point with band energies (48 atoms, 16 k-points, bands at 13 k-points): 7.6 min on 16 vCPUs (AMD EPYC).", "Together these used 29 vCPU-hours and 62 s of an H100."]}}